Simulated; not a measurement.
{"series": "Loss of F from MH2F as a radical, in the gas", "what_changes": "the central atom, M", "about": "These values are gathered from the members' own records, and the series may have further members that aren't given here. A pair of members is compared in the methods that have both. The methods disagree on it if two put it in opposite orders, each by more than any stated margin, and it's otherwise too close to tell if one is within that margin. Signs are counted likewise. A percentage is null where the mean size is within the margin. Agreement between methods doesn't show that they're right.", "quantities": [{"quantity": "the reaction's enthalpy at 298 K, in kJ/mol", "methods_and_checks": ["Single points, in Gaussian bases, on PBE0-D3(BJ) structures, with shared vibrational and spin–orbit terms. CCSD(T) is in a triple-zeta basis, with MP2's correction to quadruple zeta. A member may never have been made. The check that follows covers only the members that are marked as within it. On 36 measured main-group bond enthalpies (nearly all to H, halogens or alkyls, and none of them to Ga or In), ωB97M-V is off by a mean of 10 kJ/mol (3.1%), and passes the marks that were set beforehand."], "members": [{"member": "BH2F", "ωB97M-V": 711.2, "PBE0-D3(BJ)": 691.9, "r²SCAN-D4": 692.3, "ωB97M(2)": 705.6, "CCSD(T)": 704.0}, {"member": "AlH2F", "ωB97M-V": 664.6, "PBE0-D3(BJ)": 634.7, "r²SCAN-D4": 646.9, "ωB97M(2)": 658.9, "CCSD(T)": 663.0}, {"member": "GaH2F", "ωB97M-V": 550.9, "PBE0-D3(BJ)": 538.4, "r²SCAN-D4": 548.7, "ωB97M(2)": 554.7, "CCSD(T)": 555.6}, {"member": "InH2F", "ωB97M-V": 498.4, "PBE0-D3(BJ)": 483.0, "r²SCAN-D4": 493.8, "ωB97M(2)": 497.6, "CCSD(T)": 495.4}, {"member": "PH2F", "note": "It's within the check.", "ωB97M-V": 467.7, "PBE0-D3(BJ)": 447.6, "r²SCAN-D4": 449.7, "ωB97M(2)": 462.4, "CCSD(T)": 457.3}, {"member": "SbH2F", "note": "It's within the check.", "ωB97M-V": 422.2, "PBE0-D3(BJ)": 412.4, "r²SCAN-D4": 421.3, "ωB97M(2)": 422.9, "CCSD(T)": 416.7}], "agreement": {"margin": 4.0, "all methods": {"on_each_member's_sign": {"agree": 6, "disagree": 0}, "on_each_pair's_order": {"agree": 15, "disagree": 0}}, "PBE0-D3(BJ) against ωB97M-V": {"on_each_member's_sign": {"agree": 6, "disagree": 0}, "on_each_pair's_order": {"agree": 15, "disagree": 0}, "mean_difference": -17.8, "mean_absolute_difference_as_percent_of_the_mean_size": 3.2, "mean_absolute_difference_in_changes_between_members_as_percent_of_their_mean_size": 6.1}, "r²SCAN-D4 against ωB97M-V": {"on_each_member's_sign": {"agree": 6, "disagree": 0}, "on_each_pair's_order": {"agree": 15, "disagree": 0}, "mean_difference": -10.4, "mean_absolute_difference_as_percent_of_the_mean_size": 1.9, "mean_absolute_difference_in_changes_between_members_as_percent_of_their_mean_size": 7.2}, "ωB97M(2) against ωB97M-V": {"on_each_member's_sign": {"agree": 6, "disagree": 0}, "on_each_pair's_order": {"agree": 15, "disagree": 0}, "mean_difference": -2.15, "mean_absolute_difference_as_percent_of_the_mean_size": 0.7, "mean_absolute_difference_in_changes_between_members_as_percent_of_their_mean_size": 3.4}, "CCSD(T) against ωB97M-V": {"on_each_member's_sign": {"agree": 6, "disagree": 0}, "on_each_pair's_order": {"agree": 15, "disagree": 0}, "mean_difference": -3.83, "mean_absolute_difference_as_percent_of_the_mean_size": 1.0, "mean_absolute_difference_in_changes_between_members_as_percent_of_their_mean_size": 4.5}}}, {"quantity": "the length of the bond that breaks, in Å", "methods_and_checks": ["Relaxed in PBE0-D3(BJ), in the DFT code. On 33 measured gas-phase bond lengths, PBE0-D3(BJ) is off by a mean of 0.009 Å (0.5%), and passes the marks that were set beforehand."], "members": [{"member": "BH2F", "PBE0-D3(BJ)": 1.317}, {"member": "AlH2F", "PBE0-D3(BJ)": 1.651}, {"member": "GaH2F", "PBE0-D3(BJ)": 1.752}, {"member": "InH2F", "PBE0-D3(BJ)": 1.962}, {"member": "PH2F", "PBE0-D3(BJ)": 1.608}, {"member": "SbH2F", "PBE0-D3(BJ)": 1.921}]}]}